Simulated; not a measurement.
{"formula": "Ba3MgSb2O9", "space_group": "P6_3/mmc", "property": "surface energy and band edges", "of": {"face": "(1 0 -1 0)", "termination": "half a plane of Ba2Mg2, with O at 0.19 Å beneath it as cut"}, "method": {"name": "r²SCAN on a slab, with HSE06 for the band edges that are marked so", "program": "dft", "known_error": "In our tests on ten faces, ionisation energies were on average 0.4 eV off in HSE06 and 0.8 in r²SCAN, and up to 1.1 and 1.7 too low (MgO), and seven faces' affinities 0.3 and 0.4 eV off on average, and up to 0.9 and 1.2; the surface energy is untested."}, "notes": ["The band edges are the crystal's own, and leave out the face's states in the gap.", "The cut leaves half of one plane on each side, and a face that ends in a whole plane can have very different values.", "The cut breaks 23.6 Ba–O (2.93 to 2.99 Å) and 7.1 Mg–O (2.10 Å) bonds per nm², for the two new faces together.", "The slab is bare and stoichiometric. A learned potential (PET-OMat) chose its cut and starting positions, from which r²SCAN relaxed it, with its middle held. A reconstruction may have been missed.", "The values leave out spin–orbit coupling.", "The remaining notes are on the crystal's structure and ground state.", "The gap in r²SCAN is typically 20 to 30% too narrow, by our tests."], "caution": "Some of these results are doubtful; see the notes after them.", "structure": {"cell": {"a": 5.859, "c": 14.459}, "sites": [["Ba", "2b", 0, 0, 0.25], ["Ba", "4f", "1/3", "2/3", 0.0891], ["Mg", "2a", 0, 0, 0], ["Sb", "4f", "1/3", "2/3", 0.6512], ["O", "6h", 0.5185, 0.037, 0.25], ["O", "12k", 0.1692, 0.3384, 0.5837]], "relaxed_in": "r²SCAN", "starting_structure": "a measured one from the Crystallography Open Database", "slab": {"atoms": 120, "thickness_A": 20.3, "surface_cell": {"a": 5.86, "b": 14.46, "gamma": 90.0}}}, "values": {"surface_energy_J_per_m2": 1.07, "ionisation_energy_eV": 4.62, "electron_affinity_eV": 0.82, "ionisation_energy_hse06_eV": 5.37, "electron_affinity_hse06_eV": 0.55, "gap_at_face_eV": 3.08, "filled_surface_states_above_valence_top_eV": 0.29, "empty_surface_states_below_conduction_bottom_eV": 0.43, "tensile_surface_stress_averaged_over_directions_N_per_m": -0.6, "outer_atoms_move_out_from_slab_middle_A": {"Ba": -0.1, "Mg": -0.49}}, "ground_state": {"method": "r²SCAN", "program": "dft", "energy_above_hull_meV_per_atom": 0, "magnetic_order": "none"}, "notes_on_the_results": {"notes": ["The lowest of the face's empty states lies only 1.25 eV under the vacuum level, and so may reach well outside the face.", "Another cut of this face gives 1.15 J/m²."]}, "run_times": {"this_property": ["The learned potential PET-OMat, first guess at the structure, which DFT may not use (30 atoms): 9 s on 4 vCPUs (AMD EPYC).", "The learned potential PET-OMat, screening and relaxations of candidate slabs, 6 runs: from 85 s (at most 128 atoms, 1 face) to 5.5 min (at most 128 atoms, 9 faces) on 16 vCPUs, summing to 20 min.", "r²SCAN relaxation in a fixed cell, 8 runs (cell with vacuum): from 33 s (60 atoms, 6 k-points, 7 steps) to 2.0 min (120 atoms, 6 k-points, 6 steps) on 16 vCPUs (AMD EPYC), summing to 9.4 min.", "r²SCAN single point, 18 runs: from 16 s (90 atoms, 3 k-points, cell with vacuum) to 14 min (150 atoms, 40 k-points, cell with vacuum) on 16 vCPUs, summing to 45 min.", "r²SCAN single point, 3 runs (30 atoms): from 30 s (40 k-points) to 39 s (48 k-points) on 4 vCPUs (AMD EPYC), summing to 1.7 min.", "r²SCAN single point with band energies, 4 runs (8 k-points, bands at 18 k-points, cell with vacuum): from 2.4 min (120 atoms) to 4.4 min (150 atoms) on 16 vCPUs (AMD EPYC), summing to 14 min.", "r²SCAN single point with band energies (30 atoms, 32 k-points, bands at 1 k-point): 17 s on 4 vCPUs (AMD EPYC).", "HSE06 single point with band energies (30 atoms, 32 k-points, bands at 1 k-point): 40 s on 16 vCPUs (AMD EPYC).", "HSE06 single point, 4 runs (cell with vacuum): from 94 s (60 atoms, 6 k-points) to 3.0 min (90 atoms, 3 k-points) on 16 vCPUs (AMD EPYC), summing to 9.0 min.", "Together these used 26 vCPU-hours.", "These runs were for 6 cuts of its faces together."]}}